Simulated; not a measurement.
{"formula": "C5H4Cl2N2O", "space_group": "Pna2_1", "property": "electric field gradients and quadrupole couplings", "method": {"name": "r²SCAN+rVV10", "program": "dft", "known_error": "In our tests on 74 crystals, 83 quadrupole couplings of various elements lay typically 10% from the measured ones, and within 25% four times in five, though small ones can be far off."}, "notes": ["The gradients are for atoms at rest. Vzz is the tensor's principal value of largest size. A coupling is the size of eQVzz/h, for the isotope's tabulated quadrupole moment Q (Stone, IAEA, INDC(NDS)-0833, 2021). A site's number counts its element's sites in the structure's order.", "Our tests had no ²H, and no ¹⁴N in a molecule. Where water or a CH₃, NH₃ or NH₄ group turns, a measured coupling is an average, and can be far smaller.", "The remaining notes are on the crystal's structure and ground state.", "In a crystal of molecules, the gap in r²SCAN+rVV10 was typically 35 to 45% narrower than by G₀W₀ in our tests."], "caution": "Some of these results are doubtful; see the notes after them.", "structure": {"cell": {"a": 13.671, "b": 3.749, "c": 12.997}, "sites": [["C", "4a", 0.0564, 0.0697, 0], ["C", "4a", 0.109, 0.1835, 0.2403], ["C", "4a", 0.1587, 0.1407, 0.1469], ["C", "4a", 0.2333, 0.9317, 0.3282], ["C", "4a", 0.249, 0.9683, 0.1561], ["H", "4a", 0.0014, 0.9573, 0.0513], ["H", "4a", 0.0222, 0.2525, 0.9459], ["H", "4a", 0.0945, 0.8577, 0.9588], ["H", "4a", 0.2359, 0.3553, 0.9019], ["O", "4a", 0.1267, 0.2792, 0.0576], ["N", "4a", 0.1453, 0.0836, 0.33], ["N", "4a", 0.2135, 0.364, 0.7449], ["Cl", "4a", 0.005, 0.6218, 0.7396], ["Cl", "4a", 0.1848, 0.3825, 0.5462]], "relaxed_in": "r²SCAN+rVV10", "starting_structure": "a measured one from the Crystallography Open Database"}, "values": {"sites": {"C1": {"Vzz_1e21_V_per_m2": 5.29, "asymmetry": 0.04}, "C2": {"Vzz_1e21_V_per_m2": -2.62, "asymmetry": 0.06}, "C3": {"Vzz_1e21_V_per_m2": -2.1, "asymmetry": 0.68}, "C4": {"Vzz_1e21_V_per_m2": 2.92, "asymmetry": 0.98}, "C5": {"Vzz_1e21_V_per_m2": -2.67, "asymmetry": 0.11}, "H1": {"Vzz_1e21_V_per_m2": 2.71, "asymmetry": 0.11, "isotope": "2H", "quadrupole_coupling_size_MHz": 0.187, "highest_NQR_line_MHz": 0.146}, "H2": {"Vzz_1e21_V_per_m2": 2.76, "asymmetry": 0.09, "isotope": "2H", "quadrupole_coupling_size_MHz": 0.191, "highest_NQR_line_MHz": 0.148}, "H3": {"Vzz_1e21_V_per_m2": 2.74, "asymmetry": 0.1, "isotope": "2H", "quadrupole_coupling_size_MHz": 0.19, "highest_NQR_line_MHz": 0.147}, "H4": {"Vzz_1e21_V_per_m2": 2.72, "asymmetry": 0.08, "isotope": "2H", "quadrupole_coupling_size_MHz": 0.188, "highest_NQR_line_MHz": 0.145}, "O": {"Vzz_1e21_V_per_m2": -19.8, "asymmetry": 0.89, "isotope": "17O", "quadrupole_coupling_size_MHz": 12.3, "highest_NQR_line_MHz": 3.3}, "N1": {"Vzz_1e21_V_per_m2": -9.13, "asymmetry": 0.13, "isotope": "14N", "quadrupole_coupling_size_MHz": 4.51, "highest_NQR_line_MHz": 3.54}, "N2": {"Vzz_1e21_V_per_m2": -9.19, "asymmetry": 0.14, "isotope": "14N", "quadrupole_coupling_size_MHz": 4.54, "highest_NQR_line_MHz": 3.56}, "Cl1": {"Vzz_1e21_V_per_m2": 35.2, "asymmetry": 0.21, "Vzz_axis": "towards a neighbouring C", "isotope": "35Cl", "quadrupole_coupling_size_MHz": 69.5, "highest_NQR_line_MHz": 35.0}, "Cl2": {"Vzz_1e21_V_per_m2": 35.1, "asymmetry": 0.21, "Vzz_axis": "towards a neighbouring C", "isotope": "35Cl", "quadrupole_coupling_size_MHz": 69.4, "highest_NQR_line_MHz": 34.9}}}, "ground_state": {"method": "r²SCAN+rVV10", "program": "dft", "energy_above_hull_meV_per_atom": 336, "magnetic_order": "none"}, "notes_on_the_results": {"notes": ["By Löwdin's projections, Cl1's p orbital along the axis of Vzz holds 1.25 electrons, and the two across it 1.91 each on average; Cl2's p orbital along the axis of Vzz holds 1.25 electrons, and the two across it 1.91 each on average. These counts move charge from anions to cations, so they compare only between sites with like neighbours, and to about 0.03 electron. In our tests such counts followed large changes of a gradient, but not always those of about 10%.", "Where the asymmetry is near 1, Vzz's sign and axis say little.", "The remaining notes are on the crystal's structure and ground state.", "Another structure of this formula, a measured one (COD 2224353) in space group Cmce, made of separate C₅H₄ON₂Cl₂ molecules whose atoms are bonded differently, lies 11 meV per atom below the crystal."]}, "run_times": {"this_property": ["r²SCAN+rVV10 single point with electric field gradients (56 atoms, 56 k-points): 22 s on 16 vCPUs (AMD EPYC).", "r²SCAN+rVV10 single point (56 atoms, 56 k-points): 95 s on 16 vCPUs (Intel Xeon).", "Together these used 31 vCPU-minutes."]}}